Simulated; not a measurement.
{"formula": "K2NaCeCl6", "space_group": "P2_1/c", "property": "refractive index and optical absorption", "method": {"name": "r²SCAN+U by independent particles, moved to HSE06's gap, without excitons, local fields, phonons or spin–orbit coupling", "program": "dft", "known_error": "We have no test on magnets, and in our tests on 54 other crystals with direct gaps over 1.2 eV, it missed the refractive index measured below the gap by 3% on average."}, "notes": ["Spin–orbit coupling, which is left out, splits a partly filled f shell, and may change the gap and this spectrum markedly.", "The onsets share the error of HSE06's gap. We have no test on such magnets, and in our tests on 44 magnetic insulators of 3d metals HSE06 missed the measured gap by 0.7 eV on average.", "Coordinates of k are in the reciprocal axes of the conventional cell.", "The remaining notes are on the crystal's structure and ground state.", "In our tests on UO₂, CeO₂ and CeF₃, the gap in r²SCAN+U was about 1 to 3 eV too narrow (against the measured gaps in Chen and Kaltsoyannis, J. Phys. Chem. C 126, 11426, 2022; Lukens et al., Chemical Science, 2023; and Itoh et al., Journal of Luminescence, 2009).", "r²SCAN+U can choose the wrong magnetic order, or give one to a crystal that really has none."], "caution": "Some of these results are doubtful; see the notes after them.", "values": {"refractive_index_at_long_wavelengths": 1.56, "electronic_permittivity": 2.44, "refractive_index_at_589_nm": 1.57, "birefringence_at_long_wavelengths": 0.004, "birefringence_at_589_nm": 0.004, "abbe_number": 62, "onset_of_direct_absorption_at_1_per_μm_eV": 6.33, "onset_above_band_gap_eV": 1.47, "onset_of_direct_absorption_at_10_per_μm_eV": 7.97, "direct_absorption_at_589_nm_per_μm": 0, "efficiency_of_an_ideal_solar_cell_0.5_μm_thick_by_direct_absorption_percent": 0.0}, "structure": {"cell": {"a": 7.302, "b": 7.727, "c": 12.677, "beta": 123.94}, "sites": [["K", "4e", 0.2188, 0.0753, 0.7459], ["Na", "2a", 0, 0, 0], ["Ce", "2d", 0.5, 0, 0.5], ["Cl", "4e", 0.1391, 0.1949, 0.4444], ["Cl", "4e", 0.2497, 0.7022, 0.4401], ["Cl", "4e", 0.3641, 0.038, 0.2499]], "relaxed_in": "r²SCAN+U (U = 1 eV on Ce)", "starting_structure": "a calculated one from the Alexandria database"}, "ground_state": {"method": "r²SCAN+U", "program": "dft", "energy_above_hull_meV_per_atom": 27, "magnetic_order": "ferromagnetic", "kind_of_order_is_decided_in_this_method": false}, "notes_on_the_results": {"notes": ["Every transition is moved up by 2.69 eV, which makes the least direct gap 4.86 eV, as in HSE06. That is also its band gap.", "The transition across r²SCAN+U's least direct gap, at the zone-boundary point k = (0, 0.5, 0.5), is forbidden or nearly so: its Kane energy 2|p|²/m is under 0.01 eV. No transition at that point up to 3.0 eV higher has a mean Kane energy of 1 eV.", "Direct absorption that is under 1 per μm, but can still matter in a thick piece, begins at the least direct gap of 4.86 eV.", "The polarisations' onsets lie close together: their spread, from where one reaches 1 per μm to where all do, is 0.02 eV.", "Up to 12 eV, the mean ε₂, smoothed by 0.1 eV, has 5 peaks, of which the lowest in energy and the most prominent are 0.23 at 6.4 eV, 0.77 at 8.1 eV, 3.7 at 9.2 eV and 4.2 at 11.8 eV.", "The shift exceeds the gap that it corrects, so the strength of the absorption near the edge is uncertain. Where that absorption is strong, the index is uncertain too, even at long wavelengths. In a magnet one shift for all transitions is crude, and those within an ion's own shell, which colour many such crystals, are missing. r²SCAN+U misplaces the f levels of Ce, so the transitions from or to them are unreliable.", "The remaining notes are on the crystal's structure and ground state.", "The magnetic order is undecided, since the lowest states are too close to rank with confidence. The spins lie 7.3 Å or more apart and hardly couple, so they would be paramagnetic at all but the lowest temperatures."]}, "run_times": {"this_property": ["HSE06 single point with band energies (20 atoms, 12 k-points, bands at 7 k-points, spin-polarised): 13 min on 16 vCPUs (Intel Xeon).", "r²SCAN+U single point with independent-particle optics, 2 runs (20 atoms, 72 k-points, spin-polarised): 1.9 min (1 k-point for the optics, 62 empty bands) and 43 min (128 empty bands, k·p interpolation between the k-points) on 16 vCPUs (Intel Xeon).", "Together these used 15 vCPU-hours."]}}